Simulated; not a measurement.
{"property": "binding of a point defect to a dislocation", "host": "Si", "host_structure": "diamond-cubic", "dislocation": "30° Shockley partial", "burgers_vector": "1/6⟨112⟩, 2.22 Å long", "line": "⟨110⟩", "glide_plane": "{111}", "form": "glide set, with its core atoms paired along the line", "defect": "Bi in place of Si", "series": ["Substitutes for Si, and its vacancy, at the 30° Shockley partial in Si, by defect", "Bi in place of Si at the dislocations of Si, by dislocation", "Substitutional Bi at the 30° Shockley partial in diamond-cubic elements, by host"], "definition": "The defect's energy in the perfect crystal less that at its best place found at the core, each over the same cell without it, so that a positive value means attraction. The defect is defined by the atoms added and removed, and may take any shape. The main value has the Fermi level at the middle of each method's own gap, and on each side the charge that HSE06 makes stable there, among those found. The cores' own bands keep their filling.", "cell": "A periodic cell of 576 atoms, 15.4 Å long along the line, has two straight dislocations of opposite sign, joined by a ribbon of intrinsic stacking fault. Each lies 18 Å from the nearest other, and the cell was strained to cancel its mean stress, except along the line. One dislocation takes the defect.", "method": "Plane-wave PAW DFT in our DFT code, at 0 K, with no vibrations or spin–orbit coupling. Every run has a cutoff of 330 eV (the middle of its fade, and below the program's default for many elements) and Gaussian smearing of 0.01 eV. r²SCAN relaxed the structures, at its own lattice. The values in HSE06 and a dielectric-dependent r²SCAN hybrid (8.5% exact exchange, which is 1/ε∞ in r²SCAN) are single points on those. Each supercell's energy follows our DFT code's search for lower electronic states, magnetic ones included. The reference is a perfect supercell of 576 atoms with the same length along the line. Forces are under 0.02 eV/Å, at the k-point (¼, ¼, ¼). Charged cells have Kumagai and Oba's correction, with r²SCAN's static permittivity (a mean of 11.7), and the two cells are aligned by the potential at the atoms farthest from the cores. A charge counts only where our own test finds its carriers bound to the defect, and not spread through the cell or along a core. A carrier that only a hybrid's own relaxation would trap is missed.", "search": "At the core the learned potential PET-MAD made 79 relaxations, from unlike sites and from random leaps. At each charge of the main search another learned potential relaxed 59 starts. DFT relaxed 15 structures: the lowest of those and some sites picked for their strain or bonding, and at other charges its own lowest and some with a bond opened. The perfect crystal was searched likewise, with 3 in DFT.", "known_errors": "This kind of calculation missed its small check against measurements. In Si, r²SCAN binds neutral O 44% and neutral B 90% more strongly than measured, and neutral Au 53% more weakly, though measurements average over sites. A weaker check of sites, mostly against images of nitride alloys, passed with 9 of 10: in eight cases in GaN, AlN and diamond (four from one experiment) r²SCAN puts the solute on the observed side of the core, as its size alone would, and in GaN it picks the dislocation that gathers more Al, but not the one that gathers more Mg. Binding energies in other hosts, and the charge levels, are unchecked. In 15 repeats, a cell with 1.8 times the atoms changed r²SCAN's binding by 0.025 eV (3%) on average, and by up to 0.08 eV (20%) for a charged dopant in GaAs. In 5, a longer line changed it by 0.016 eV (1%) on average. In 29 random cases, two searches from different seeds, one twice as wide and neither with exchanges of atoms, gave main values within 0.05 eV in 25. For a vacancy and an interstitial in SiC they differed by 0.6 and 0.7 eV (19 and 66%). In 6 cases the energy at some charge differed by over 0.1 eV, so the other charges and the levels are less sure. On 67 bindings in 14 semiconductors, r²SCAN in VASP differed by 0.024 eV (2%) on average, and at most by 0.18 eV (43%), for Cu in InP. That leaves out five in which VASP ended in another spin state, and those in which it gave no value. In 58 tests of r²SCAN, PBEsol and RPBE on small cells, these settings gave forces within 0.5% of those at 600 eV with the default cores.", "charge": {"at_the_core": 1, "in_the_perfect_crystal": 1}, "binding_energy_eV": {"r²SCAN": 0.33, "HSE06": 0.32, "dielectric-dependent r²SCAN hybrid": 0.33}, "agreement": "All find attraction. They span 0.01 eV, or 3% of their mean size.", "by_charge": {"+1": {"r²SCAN at the core": "4 Si at 2.61–2.72 Å, 0.0 μB", "r²SCAN in the perfect crystal": "4 Si at 2.62 Å, 0.0 μB", "binding_eV": {"r²SCAN": 0.33, "HSE06": 0.32}}, "0": {"r²SCAN at the core": "4 Si at 2.62–2.75 Å, 1.0 μB", "r²SCAN in the perfect crystal": "leaves electrons in a band"}, "−1": {"r²SCAN at the core": "4 Si at 2.61–2.75 Å, 0.0 μB, but not stable while the clean core is neutral, so the core itself may hold these carriers", "r²SCAN in the perfect crystal": "leaves electrons in a band"}, "−3": {"r²SCAN at the core": "leaves electrons in a band", "r²SCAN in the perfect crystal": "not calculated"}}, "charge_levels": {"about": "Transitions between the charges that count, in eV above the perfect crystal's valence edge, so with no shallow, hydrogen-like ones. HSE06 has only the charges that r²SCAN makes stable in or near its gap, at the core or in the crystal. The core's are given only within the window in which the clean core stays neutral, as judged by the clean array's bands and by opening a bond to trap two carriers.", "r²SCAN": {"crystal's_gap": 0.77, "in_the_perfect_crystal": "none found", "window": [0.14, 0.73], "at_the_core": {"+1/0": 0.6}, "binding_eV_with_the_Fermi_level_at_the_window's_ends": [0.33, 0.46]}, "HSE06": {"crystal's_gap": 1.15, "in_the_perfect_crystal": "none found", "window": [0.16, 1.11], "at_the_core": {"+1/0": 0.95}, "binding_eV_with_the_Fermi_level_at_the_window's_ends": [0.32, 0.48]}}, "by_place": {"about": "r²SCAN's binding at each unlike place that it relaxed, with the charge +1 there and in the perfect crystal.", "columns": ["x from the core's middle (Å)", "y", "the clean site's volume (% over the crystal's)", "nearest atoms", "binding (eV)"], "rows": [[-0.5, -3.2, 5.3, "4 Si at 2.61–2.72 Å", 0.33], [-0.5, -3.2, 3.7, "4 Si at 2.60–2.72 Å", 0.33], [1.7, -2.5, 5.3, "4 Si at 2.64–2.68 Å", 0.29], [-1.8, -0.2, 8.3, "4 Si at 2.65–2.66 Å", 0.29], [0.1, 0.8, 1.1, "4 Si at 2.58–2.75 Å", 0.17], [-9.5, -8.8, 0.1, "4 Si at 2.62–2.63 Å", 0.02, "between the dislocations"], [-1.1, 4.0, -5.0, "4 Si at 2.57–2.62 Å", -0.21]]}, "structures_in_r²SCAN": {"about": "Of the main states. Atoms are given in Å from the guest, with z along the line, and at the core y normal to {111}. The crystal's nearest neighbours are 2.36 Å apart. A Löwdin charge depends on its basis, and suits only a comparison of the two places.", "clean_core": {"period_ang": 7.7, "in_7.70_ang_of_line": {"rings_of_3_4_5_or_7_atoms": {"5": 3}, "atoms_without_their_four_usual_neighbours": {}}, "shortest_and_longest_bonds_ang": {"Si–Si": [2.31, 2.46]}, "least_and_greatest_bond_angle_deg": [90, 126]}, "at_the_core": {"ang_from_the_core's_middle": 3.3, "side": "away from the extra half-plane (stretched)", "clean_site's_Voronoi_volume_percent_over_the_crystal's": 5.3, "clean_site's_neighbours": {"Si": 4}, "electron's_potential_energy_at_the_clean_site_over_the_far_atoms'_eV": -0.22, "nearest_atoms": "4 Si at 2.61–2.72 Å", "ang_off_its_site": 0.07, "host_atoms_that_moved_over_0.3_bonds": 0, "Lowdin_charge_e": 0.29, "moment_added_to_the_cell_muB": 0.0, "charge_correction_eV": 0.06, "atoms": ["Bi 0.00 0.00 0.00", "Si -1.33 0.80 2.09", "Si -0.03 -2.66 0.13", "Si 2.52 0.79 0.49", "Si -1.36 0.82 -2.20", "Si 3.44 -0.11 -1.50", "Si -1.54 3.09 1.58", "Si 0.00 -0.04 -3.86", "Si 1.12 -3.28 -1.80", "Si 0.00 -0.03 3.95", "Si -3.50 -0.11 1.85", "Si -2.31 -3.28 0.02", "Si 1.12 -3.29 2.13", "Si -3.52 -0.10 -2.05", "Si 2.52 3.11 0.92", "Si 2.28 0.70 -3.41", "Si -1.40 3.15 -2.43", "Si 3.46 -0.14 2.42"]}, "in_the_perfect_crystal": {"nearest_atoms": "4 Si at 2.62 Å", "ang_off_its_site": 0.0, "host_atoms_that_moved_over_0.3_bonds": 0, "Lowdin_charge_e": 0.31, "moment_added_to_the_cell_muB": 0.0, "charge_correction_eV": 0.07, "atoms": ["Bi 0.00 0.00 0.00", "Si 1.24 -0.88 -2.14", "Si 1.24 -0.88 2.14", "Si -2.47 -0.88 0.00", "Si 0.00 2.62 0.00", "Si -0.01 0.01 -3.91", "Si -0.01 0.01 3.91", "Si -3.39 0.01 -1.97", "Si -3.39 0.01 1.97", "Si -2.25 -3.21 0.00", "Si -1.13 3.19 -1.97", "Si -1.13 3.19 1.97", "Si 3.40 0.01 -1.95", "Si 1.13 -3.21 -1.95", "Si 2.27 3.19 0.00", "Si 3.40 0.01 1.95", "Si 1.13 -3.21 1.95"]}}, "run_times": ["r²SCAN relaxation of the host alone in the dipole's cell, with a search for lower electronic states, in our DFT code (576 atoms): 293 s on 32 vCPUs (AMD EPYC).", "a search of a defect's sites and shapes, with the learned potential PET-MAD, 2 runs (576 atoms): 160 to 258 s each on 16 vCPUs (AMD EPYC).", "r²SCAN relaxation of the defect in the dipole's cell, with a search for lower electronic states, in our DFT code, 15 runs (576 atoms): 25 to 50 s each on one H100.", "relaxations with a learned potential, and not DFT, 7 runs (576 atoms): 2 to 11 s each on one shared H100.", "HSE06 single point of the defect in the dipole's cell, with a search for lower electronic states, in our DFT code, 3 runs (576 atoms): 46 to 106 s each on one H100.", "HSE06 single point of the host alone in the dipole's cell, with a search for lower electronic states, in our DFT code (576 atoms): 46 s on one H100.", "r²SCAN relaxation of carriers that the clean core traps, in the dipole's cell, with a search for lower electronic states, in our DFT code, 2 runs (576 atoms): 335 to 360 s each on 32 vCPUs (AMD EPYC).", "dielectric-dependent r²SCAN hybrid single point of the defect in the dipole's cell, with a search for lower electronic states, in our DFT code (576 atoms): 63 s on one H100.", "dielectric-dependent r²SCAN hybrid single point of the host alone in the dipole's cell, with a search for lower electronic states, in our DFT code (576 atoms): 57 s on one H200.", "r²SCAN relaxation of the host alone in the perfect supercell, with a search for lower electronic states, in our DFT code (576 atoms): 321 s on 32 vCPUs (AMD EPYC).", "r²SCAN relaxation of the defect in the perfect supercell, with a search for lower electronic states, in our DFT code, 3 runs (576 atoms): 30 to 76 s each on one H100.", "HSE06 single point of the defect in the perfect supercell, with a search for lower electronic states, in our DFT code (576 atoms): 53 s on one H100.", "HSE06 single point of the host alone in the perfect supercell, with a search for lower electronic states, in our DFT code (576 atoms): 47 s on one H100.", "dielectric-dependent r²SCAN hybrid single point of the defect in the perfect supercell, with a search for lower electronic states, in our DFT code (576 atoms): 66 s on one H100.", "dielectric-dependent r²SCAN hybrid single point of the host alone in the perfect supercell, with a search for lower electronic states, in our DFT code (576 atoms): 56 s on one H200."]}